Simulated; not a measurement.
{"formula": "Gd2Ge2O7", "space_group": "Fd-3m", "property": "orbital make-up of the electronic states", "method": {"name": "r²SCAN, with Löwdin's projections of the states", "program": "our DFT code", "known_error": "In our tests on 61 crystals, our DFT code and VASP agreed within 0.05 eV on a centre and 1 point on a share nine times in ten, but another choice of orbitals often changes a share by 10 to 60% of itself, and typically moves a centre by 0.1 eV, or by 0.3 for an early metal's d and 0.7 for a metal's p."}, "notes": ["Our DFT code projects the states on free atoms' orbitals, made orthogonal by Löwdin's method, and our own script averages over energy, so counts and shares are approximate.", "A shell's centre is the mean energy of the middle 80% of its filled states, over all its element's atoms, and its marks are the means around their 10% and 90% points. Its count includes its share of the bonds, so a formally empty shell has one too.", "What a shell has below the lowest energy that is counted, as in the 2s bands of N, O and F, is left out, so its count can be short.", "r²SCAN puts Gd's filled 4f states about 3 eV too high, and its empty ones too low.", "Energies are from the valence-band top, and states are counted down to −12 eV, or −17 for Ge 4s. A shell may have gaps between its marks, so its centre is a mean and needn't be a level. Weight in a distant band can pull a mark far out, and the centre too.", "The shares of the highest filled and the lowest empty state are means over any states that are degenerate with them. Those within 0.3 eV can differ, since a flatter band nearby can outweigh that state.", "The rest of the states lies in shells that aren't named, such as most elements' outer s, or in no orbital, as between the atoms. At the lowest empty state it is so large that the named shells are a poor description. Most metals' empty p shells aren't projected on, so their neighbours' counts and shares take in part of that weight.", "The d shell of Gd is wide enough to take in part of the neighbours' states, so its weight in the filled states can be too high.", "These states are calculated without spin–orbit coupling, which would split Gd 4f.", "The remaining notes are on the crystal's structure and ground state.", "The gap in r²SCAN is typically 20 to 30% too narrow, by our tests.", "r²SCAN can choose the wrong magnetic order, or give one to a crystal that really has none."], "caution": "The crystal's structure or ground state is in some doubt; see the notes after the results.", "structure": {"origin_choice": 2, "cell": {"a": 10.005}, "sites": [["Gd", "16c", 0, 0, 0], ["Ge", "16d", 0.5, 0.5, 0.5], ["O", "8a", 0.125, 0.125, 0.125], ["O", "48f", 0.4252, 0.125, 0.125]], "relaxed_in": "r²SCAN", "starting_structure": "a guess, made by putting other elements into another crystal's structure, and relaxing or resizing it with learned potentials"}, "values": {"filled_shells": {"Gd 5d": {"electrons_per_atom": 1.1, "centre_eV": -2.86, "lower_mark_eV": -4.6, "upper_mark_eV": -1.1}, "Gd 4f": {"electrons_per_atom": 7.1, "centre_eV": -2.2, "lower_mark_eV": -2.8, "upper_mark_eV": -1.5}, "Ge 4s": {"electrons_per_atom": 0.6, "centre_eV": -7.38, "lower_mark_eV": -8.6, "upper_mark_eV": -4.2}, "Ge 4p": {"electrons_per_atom": 1.0, "centre_eV": -4.37, "lower_mark_eV": -6.4, "upper_mark_eV": -2.2}, "O 2p": {"electrons_per_atom": 4.9, "centre_eV": -2.41, "lower_mark_eV": -5.4, "upper_mark_eV": -0.7}}, "shares_within_0.3_eV_of_the_valence_band_top_percent": {"O 2p": 88, "Gd 4f": 9, "Gd 5d": 1, "the rest": 1}, "shares_within_0.3_eV_of_the_conduction_band_bottom_percent": {"Ge 4s": 43, "O 2p": 19, "Gd 5d": 1, "the rest": 36}, "shares_of_the_highest_filled_state_percent": {"O 2p": 90, "Gd 4f": 9, "the rest": 1}, "shares_of_the_lowest_empty_state_percent": {"Ge 4s": 44, "O 2p": 16, "Gd 5d": 1, "the rest": 40}}, "ground_state": {"method": "r²SCAN", "program": "our DFT code", "energy_above_hull_meV_per_atom": 10, "magnetic_order": "antiferromagnetic"}, "notes_on_the_results": {"notes": ["The remaining notes are on the crystal's structure and ground state.", "The crystal lies 10 meV per atom above another structure of this formula, one from OQMD in space group P4_12_12."]}, "run_times": {"this_property": ["Our DFT code, r²SCAN single point with density of states (22 atoms, 5×5×5 k-mesh, 10×10×10 k-mesh for the density of states, spin-polarised): 85 s on 16 vCPUs (AMD EPYC)."]}}